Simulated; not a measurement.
{"formula": "NaP4N7", "space_group": "C2/c", "property": "infrared spectrum", "method": {"name": "r²SCAN, from the harmonic vibrations at Γ and the Born charges", "program": "dft", "known_error": "In our tests of r²SCAN on 200 measured infrared and Raman lines of 41 crystals, half of the frequencies were within 1.6% and nine in ten within 7%, soft ones worst, but no intensity was compared with a measurement."}, "notes": ["By symmetry, the optical modes are 17Ag + 19Bg, seen in Raman spectra alone; and 16Au + 17Bu, seen in infrared spectra alone.", "Only a few kinds of bond are examined in naming a mode's motion, so it may also stretch others.", "The lines are at their harmonic, transverse frequencies. Stability away from Γ wasn't calculated. Intensities are areas, averaged over directions and for a mole of the formula as it's written. A relative one has the largest as 100, and is null where symmetry forbids the line. Brackets give the direction of the field that is absorbed. Only the main shares of the kinetic energy are given.", "The remaining notes are on the crystal's structure and ground state.", "The gap in r²SCAN is typically 20 to 30% too narrow, by our tests."], "caution": "Some of these results are doubtful; see the notes after them.", "values": {"infrared_active_lines": 33, "strongest_line_cm-1": 870, "its_intensity_km_per_mol": 2294, "total_intensity_km_per_mol": 17648, "highest_polar_longitudinal_frequency_cm-1": 1427, "lines": [{"frequency_cm-1": 137, "symmetry": "Ag", "relative_intensity": null, "raman_active": true, "kinetic_energy": "Na 58%, N 22%, P 21%"}, {"frequency_cm-1": 147, "symmetry": "Bg", "relative_intensity": null, "raman_active": true, "kinetic_energy": "Na 62%, N 26%"}, {"frequency_cm-1": 163, "symmetry": "Au (∥ b)", "relative_intensity": 3, "raman_active": false, "kinetic_energy": "Na 83%"}, {"frequency_cm-1": 169, "symmetry": "Bg", "relative_intensity": null, "raman_active": true, "kinetic_energy": "Na 90%"}, {"frequency_cm-1": 169, "symmetry": "Bu (⊥ b)", "relative_intensity": 4, "raman_active": false, "kinetic_energy": "Na 87%"}, {"frequency_cm-1": 177, "symmetry": "Bu (⊥ b)", "relative_intensity": 3, "raman_active": false, "kinetic_energy": "Na 82%"}, {"frequency_cm-1": 179, "symmetry": "Ag", "relative_intensity": null, "raman_active": true, "kinetic_energy": "N 35%, Na 34%, P 31%"}, {"frequency_cm-1": 183, "symmetry": "Bg", "relative_intensity": null, "raman_active": true, "kinetic_energy": "Na 43%, N 36%, P 21%"}, {"frequency_cm-1": 197, "symmetry": "Au (∥ b)", "relative_intensity": 0, "raman_active": false, "kinetic_energy": "N 77%, P 16%"}, {"frequency_cm-1": 198, "symmetry": "Ag", "relative_intensity": null, "raman_active": true, "kinetic_energy": "N 64%, P 34%"}, {"frequency_cm-1": 244, "symmetry": "Bu (⊥ b)", "relative_intensity": 0, "raman_active": false, "kinetic_energy": "N 66%, P 29%"}, {"frequency_cm-1": 253, "symmetry": "Ag", "relative_intensity": null, "raman_active": true, "kinetic_energy": "P 53%, N 46%"}, {"frequency_cm-1": 262, "symmetry": "Ag", "relative_intensity": null, "raman_active": true, "kinetic_energy": "N 64%, P 35%"}, {"frequency_cm-1": 268, "symmetry": "Bg", "relative_intensity": null, "raman_active": true, "kinetic_energy": "P 56%, N 41%"}, {"frequency_cm-1": 273, "symmetry": "Bu (⊥ b)", "relative_intensity": 0, "raman_active": false, "kinetic_energy": "N 88%"}, {"frequency_cm-1": 337, "symmetry": "Bu (⊥ b)", "relative_intensity": 0, "raman_active": false, "kinetic_energy": "N 82%, P 16%"}, {"frequency_cm-1": 341, "symmetry": "Ag", "relative_intensity": null, "raman_active": true, "kinetic_energy": "N 55%, P 43%"}, {"frequency_cm-1": 348, "symmetry": "Bg", "relative_intensity": null, "raman_active": true, "kinetic_energy": "N 70%, P 30%"}, {"frequency_cm-1": 357, "symmetry": "Bg", "relative_intensity": null, "raman_active": true, "kinetic_energy": "N 53%, P 47%"}, {"frequency_cm-1": 358, "symmetry": "Au (∥ b)", "relative_intensity": 0, "raman_active": false, "kinetic_energy": "N 81%, P 19%"}, {"frequency_cm-1": 377, "symmetry": "Ag", "relative_intensity": null, "raman_active": true, "kinetic_energy": "N 64%, P 35%"}, {"frequency_cm-1": 390, "symmetry": "Bu (⊥ b)", "relative_intensity": 7, "raman_active": false, "kinetic_energy": "N 61%, P 38%"}, {"frequency_cm-1": 392, "symmetry": "Bu (⊥ b)", "relative_intensity": 12, "raman_active": false, "kinetic_energy": "P 50%, N 49%"}, {"frequency_cm-1": 393, "symmetry": "Au (∥ b)", "relative_intensity": 8, "raman_active": false, "kinetic_energy": "N 67%, P 33%"}, {"frequency_cm-1": 424, "symmetry": "Bg", "relative_intensity": null, "raman_active": true, "kinetic_energy": "P 56%, N 44%"}, {"frequency_cm-1": 424, "symmetry": "Au (∥ b)", "relative_intensity": 0, "raman_active": false, "kinetic_energy": "P 59%, N 41%"}, {"frequency_cm-1": 450, "symmetry": "Au (∥ b)", "relative_intensity": 0, "raman_active": false, "kinetic_energy": "N 84%, P 16%"}, {"frequency_cm-1": 454, "symmetry": "Bg", "relative_intensity": null, "raman_active": true, "kinetic_energy": "N 61%, P 39%"}, {"frequency_cm-1": 469, "symmetry": "Ag", "relative_intensity": null, "raman_active": true, "kinetic_energy": "N 80%, P 20%"}, {"frequency_cm-1": 477, "symmetry": "Bg", "relative_intensity": null, "raman_active": true, "kinetic_energy": "N 74%, P 26%"}, {"frequency_cm-1": 478, "symmetry": "Bu (⊥ b)", "relative_intensity": 6, "raman_active": false, "kinetic_energy": "N 68%, P 32%"}, {"frequency_cm-1": 488, "symmetry": "Au (∥ b)", "relative_intensity": 2, "raman_active": false, "kinetic_energy": "N 82%, P 18%"}, {"frequency_cm-1": 501, "symmetry": "Ag", "relative_intensity": null, "raman_active": true, "kinetic_energy": "N 74%, P 25%"}, {"frequency_cm-1": 515, "symmetry": "Bu (⊥ b)", "relative_intensity": 26, "raman_active": false, "kinetic_energy": "N 57%, P 43%"}, {"frequency_cm-1": 520, "symmetry": "Bg", "relative_intensity": null, "raman_active": true, "kinetic_energy": "N 64%, P 35%"}, {"frequency_cm-1": 531, "symmetry": "Bu (⊥ b)", "relative_intensity": 9, "raman_active": false, "kinetic_energy": "P 57%, N 42%"}, {"frequency_cm-1": 542, "symmetry": "Bg", "relative_intensity": null, "raman_active": true, "kinetic_energy": "N 81%, P 19%"}, {"frequency_cm-1": 549, "symmetry": "Ag", "relative_intensity": null, "raman_active": true, "kinetic_energy": "N 64%, P 36%"}, {"frequency_cm-1": 575, "symmetry": "Au (∥ b)", "relative_intensity": 53, "raman_active": false, "kinetic_energy": "N 60%, P 40%"}, {"frequency_cm-1": 681, "symmetry": "Au (∥ b)", "relative_intensity": 3, "raman_active": false, "kinetic_energy": "P 65%, N 35%"}, {"frequency_cm-1": 688, "symmetry": "Bg", "relative_intensity": null, "raman_active": true, "kinetic_energy": "P 66%, N 34%"}, {"frequency_cm-1": 694, "symmetry": "Au (∥ b)", "relative_intensity": 4, "raman_active": false, "kinetic_energy": "P 88%"}, {"frequency_cm-1": 701, "symmetry": "Bu (⊥ b)", "relative_intensity": 42, "raman_active": false, "kinetic_energy": "P 51%, N 49%"}, {"frequency_cm-1": 715, "symmetry": "Ag", "relative_intensity": null, "raman_active": true, "kinetic_energy": "N 54%, P 46%", "motion": "stretches P–N"}, {"frequency_cm-1": 763, "symmetry": "Ag", "relative_intensity": null, "raman_active": true, "kinetic_energy": "P 51%, N 49%"}, {"frequency_cm-1": 775, "symmetry": "Bg", "relative_intensity": null, "raman_active": true, "kinetic_energy": "N 58%, P 42%", "motion": "stretches P–N"}, {"frequency_cm-1": 812, "symmetry": "Bu (⊥ b)", "relative_intensity": 12, "raman_active": false, "kinetic_energy": "P 68%, N 32%", "motion": "stretches P–N"}, {"frequency_cm-1": 822, "symmetry": "Au (∥ b)", "relative_intensity": 9, "raman_active": false, "kinetic_energy": "N 70%, P 30%", "motion": "stretches P–N"}, {"frequency_cm-1": 823, "symmetry": "Ag", "relative_intensity": null, "raman_active": true, "kinetic_energy": "P 57%, N 43%", "motion": "stretches P–N"}, {"frequency_cm-1": 849, "symmetry": "Bu (⊥ b)", "relative_intensity": 91, "raman_active": false, "kinetic_energy": "N 84%, P 16%", "motion": "stretches P–N"}, {"frequency_cm-1": 851, "symmetry": "Au (∥ b)", "relative_intensity": 5, "raman_active": false, "kinetic_energy": "N 56%, P 44%", "motion": "stretches P–N"}, {"frequency_cm-1": 860, "symmetry": "Bg", "relative_intensity": null, "raman_active": true, "kinetic_energy": "N 83%, P 17%", "motion": "stretches P–N"}, {"frequency_cm-1": 863, "symmetry": "Ag", "relative_intensity": null, "raman_active": true, "kinetic_energy": "N 67%, P 33%", "motion": "stretches P–N"}, {"frequency_cm-1": 865, "symmetry": "Au (∥ b)", "relative_intensity": 1, "raman_active": false, "kinetic_energy": "P 69%, N 31%", "motion": "stretches P–N"}, {"frequency_cm-1": 869, "symmetry": "Bg", "relative_intensity": null, "raman_active": true, "kinetic_energy": "P 63%, N 37%", "motion": "stretches P–N"}, {"frequency_cm-1": 870, "symmetry": "Bu (⊥ b)", "relative_intensity": 100, "raman_active": false, "kinetic_energy": "N 79%, P 21%", "motion": "stretches P–N"}, {"frequency_cm-1": 960, "symmetry": "Au (∥ b)", "relative_intensity": 31, "raman_active": false, "kinetic_energy": "N 81%, P 19%", "motion": "stretches P–N"}, {"frequency_cm-1": 967, "symmetry": "Bg", "relative_intensity": null, "raman_active": true, "kinetic_energy": "N 75%, P 25%", "motion": "stretches P–N"}, {"frequency_cm-1": 972, "symmetry": "Ag", "relative_intensity": null, "raman_active": true, "kinetic_energy": "N 60%, P 40%", "motion": "stretches P–N"}, {"frequency_cm-1": 1124, "symmetry": "Ag", "relative_intensity": null, "raman_active": true, "kinetic_energy": "N 79%, P 21%", "motion": "stretches P–N"}, {"frequency_cm-1": 1125, "symmetry": "Bu (⊥ b)", "relative_intensity": 97, "raman_active": false, "kinetic_energy": "N 79%, P 21%", "motion": "stretches P–N"}, {"frequency_cm-1": 1167, "symmetry": "Bg", "relative_intensity": null, "raman_active": true, "kinetic_energy": "N 84%, P 16%", "motion": "stretches P–N"}, {"frequency_cm-1": 1178, "symmetry": "Au (∥ b)", "relative_intensity": 79, "raman_active": false, "kinetic_energy": "N 85%", "motion": "stretches P–N"}, {"frequency_cm-1": 1255, "symmetry": "Bg", "relative_intensity": null, "raman_active": true, "kinetic_energy": "N 92%", "motion": "stretches P–N"}, {"frequency_cm-1": 1266, "symmetry": "Au (∥ b)", "relative_intensity": 88, "raman_active": false, "kinetic_energy": "N 88%", "motion": "stretches P–N"}, {"frequency_cm-1": 1288, "symmetry": "Bu (⊥ b)", "relative_intensity": 49, "raman_active": false, "kinetic_energy": "N 81%, P 19%", "motion": "stretches P–N"}, {"frequency_cm-1": 1290, "symmetry": "Bg", "relative_intensity": null, "raman_active": true, "kinetic_energy": "N 82%, P 18%", "motion": "stretches P–N"}, {"frequency_cm-1": 1309, "symmetry": "Ag", "relative_intensity": null, "raman_active": true, "kinetic_energy": "N 81%, P 19%", "motion": "stretches P–N"}, {"frequency_cm-1": 1385, "symmetry": "Bu (⊥ b)", "relative_intensity": 23, "raman_active": false, "kinetic_energy": "N 84%, P 16%", "motion": "stretches P–N"}]}, "structure": {"cell": {"a": 12.333, "b": 8.525, "c": 5.146, "beta": 102.67}, "sites": [["Na", "4e", 0, 0.2069, 0.25], ["P", "8f", 0.1225, 0.4188, 0.7864], ["P", "8f", 0.1724, 0.0771, 0.8015], ["N", "4e", 0, 0.521, 0.25], ["N", "8f", 0.1303, 0.0488, 0.07], ["N", "8f", 0.1425, 0.2491, 0.6881], ["N", "8f", 0.1845, 0.4515, 0.1081]], "relaxed_in": "r²SCAN", "starting_structure": "a calculated one from the Materials Project"}, "ground_state": {"method": "r²SCAN", "program": "dft", "energy_above_hull_meV_per_atom": 0, "magnetic_order": "none"}, "notes_on_the_results": {"notes": ["The second strongest line, at 1125 cm⁻¹, is 97% as strong as the strongest, so a small error could make them change places.", "The Born charges, as means over directions and each element's atoms, are 1.18 for Na, 4.05 for P and −2.48 for N. A line's dipole needn't follow from the mean Born charges, since their principal values run from 2.86 to 4.75 for P and from −4.55 to −1.33 for N."]}, "run_times": {"this_property": ["r²SCAN DFPT Γ-point phonons, permittivity and Born charges with their ground state (24 atoms, 36 k-points, further k-points of its own for the field's response): 37 s on 16 vCPUs (AMD EPYC)."]}}